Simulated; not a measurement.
{"formula": "CdTe", "space_group": "P6_422", "property": "doping limits", "method": {"name": "r²SCAN+rVV10 supercells of the charged native defects, at one k-point, corrected for their size, and set against HSE06's band edges", "program": "VASP 6.6.1, with our DFT code for the band edges and the permittivity, and pydefect 0.10.1 for the correction", "known_error": "Where two crystals' limits differed by 0.75 eV or more, the one with the lower value had reached the higher measured carrier density in 26 of 26 p-type pairs, mostly against three oxides, and 36 of 47 n-type ones, and in wide gaps the limits can be too hopeful by 0.7 eV or more."}, "notes": ["The limits are from vacancies of Cd and Te; interstitial Cd and Te; the antisites Te on Cd and Cd on Te. Net charges are in brackets, with any spin. With its electrons paired, each is taken at its usual charges, or, if it has none, at growing charges of both signs, up to one that is too great for it, and beyond 4 only as far as its ions' full charges lead. Unpaired electrons are tried where one of those states has a level for them. A listed state needn't be the defect's stable one anywhere in the gap, and at a high charge may include carriers that the host traps beside it. The supercell has 54 atoms, and its images lie 13.0 Å apart. There, at one mean-value k-point, away from Γ, VASP relaxed 29 defect structures with PBEsol, and then, with r²SCAN+rVV10, each defect's best at each charge that it held. A relaxation stops, often at its first step in the second functional, once it is predicted to gain under 4 meV more in the first or 8 meV in the second, and that gain is counted. One that runs out of steps may have up to 50 meV left. The size correction (after Kumagai and Oba) uses a static permittivity of 17.2 to 17.9 by axis.", "A limit is the Fermi level at which the first of these native defects costs nothing, and says nothing of whether a dopant dissolves or is shallow.", "The remaining notes are on the crystal's structure and ground state.", "A real form can lie above another if it is made at high pressure or temperature. DFT can also misrank two forms, as r²SCAN puts rutile above anatase, and hcp Co above bcc.", "Without spin–orbit coupling, a narrow gap in r²SCAN+rVV10 of a compound of Sb, Te, Hg or Tl can be too wide as well as too narrow."], "structure": {"cell": {"a": 4.526, "c": 10.426}, "sites": [["Cd", "3c", 0.5, 0, 0], ["Te", "3d", 0.5, 0, 0.5]], "relaxed_in": "r²SCAN+rVV10", "starting_structure": "a calculated one from the Materials Project"}, "values": {"host_band_gap_eV": 0.92, "p_type_limit_above_valence_band_eV": -0.06, "n_type_limit_below_conduction_band_eV": null, "growth_for_these_limits": "the best for each doping"}, "ground_state": {"method": "r²SCAN+rVV10", "program": "our DFT code", "energy_above_hull_meV_per_atom": 72, "magnetic_order": "none"}, "notes_on_the_results": {"notes": ["Aligned by the mean electrostatic potential, HSE06's valence-band top lies 0.20 eV below r²SCAN+rVV10's, and its conduction-band bottom 0.10 eV above r²SCAN+rVV10's, whose gap is 0.62 eV with the supercell's settings. These values leave out spin–orbit coupling, which narrows the ground state's gap by 0.09 eV. The chemical potentials are bounded by the crystal's competing phases, calculated in our DFT code with r²SCAN+rVV10 at 0 K. Any lower form of its own formula is ignored.", "p-type limit: −0.06 eV, counted from the valence-band top into the gap, and so inside the band. Only with the Fermi level there would interstitial Cd (2+) cost nothing. By HSE06's edges that is too near the edge to tell whether p-type doping is hindered. This is in the growth that favours p-type doping most, with chemical potentials, counted from the elements at 0 K, of −0.86 eV for Cd and −0.03 eV for Te, in equilibrium with solid CdTe₂ (structure by analogy). The limit depends on how stable solid CdTe₂ really is, for which only a predicted structure was used.", "In that growth, with the Fermi level at the valence-band top, the formation energies, in the order in which the donors would pin it, are 0.12 eV for interstitial Cd (2+), 0.70 eV for Te on Cd (2+), 0.81 eV for the Te vacancy (2+), 0.83 eV for Te on Cd (+, spin 1/2), 1.97 eV for Cd on Te (2+), 1.70 eV for interstitial Cd (+, spin 1/2), 2.48 eV for the Te vacancy (+, spin 1/2) and 2.68 eV for Cd on Te (+, spin 1/2). Interstitial Cd (2+) has 4 Te at 2.81 to 2.95 Å and 2 Cd at 3.26 Å, and one Cd atom has moved 1.3 Å away from it.", "n-type limit: not settled, since the whole cell rearranged around one form of Cd on Te (4−), which might pin first. The structures that did settle put it at −0.46 eV or more, counted from the conduction-band bottom into the gap. Only with the Fermi level at that value would the Cd vacancy (2−) cost nothing. This is with chemical potentials, counted from the elements at 0 K, of 0.00 eV for Cd and −0.89 eV for Te, in equilibrium with elemental Cd.", "In that growth, with the Fermi level at the conduction-band bottom, the formation energies, in the order in which the acceptors would pin it, are 0.92 eV for the Cd vacancy (2−), 3.80 eV for Cd on Te (4−), 1.99 eV for the Te vacancy (2−), 3.11 eV for Cd on Te (3−, spin 1/2), 2.43 eV for Cd on Te (2−), 3.80 eV for interstitial Te (2−), 1.92 eV for Cd on Te (−, spin 1/2), 1.97 eV for the Te vacancy (−, spin 1/2) and 3.25 eV for interstitial Te (−, spin 1/2). Where a defect costs more at a greater charge, by these energies it never takes that charge with the Fermi level in the gap. Around the Cd vacancy (2−), its 4 nearest Te (at first 2.85 Å away) move about 0.2 Å inwards.", "Te on Cd (4+), Te on Cd (3+), Cd on Te (4+) and Cd on Te (3+) are left out, since each doesn't hold that charge here, and takes electrons from the valence band or from distant atoms. Whether a defect holds a charge was tested only in PBEsol or r²SCAN, so a state that is left out might be held with the Fermi level between r²SCAN's band edge and HSE06's. The p-type limit lies beyond r²SCAN's own band edge, so such a state could pin the Fermi level sooner. A hole or an electron in a wide orbital that is made of a band's own states is taken to move with that band's edge from r²SCAN to HSE06. The formation energies above include that change, which is 0.10 eV for the Te vacancy (+, spin 1/2), 0.10 eV for interstitial Cd (+, spin 1/2) and 0.10 eV for interstitial Te (−, spin 1/2).", "The remaining notes are on the crystal's structure and ground state.", "The crystal's relaxation began in space group P3_121 with 6 atoms in the primitive cell, and ended within 0.03 Å of the higher symmetry of space group P6_422.", "The crystal lies 72 meV per atom above another structure of this formula, a measured one (COD 9008840) in space group F-43m."]}, "run_times": {"this_property": ["Our DFT code, r²SCAN single point, 2 runs (6 atoms): 9 s (75 k-points) and 12 s (243 k-points) on 4 vCPUs (AMD EPYC).", "Our DFT code, r²SCAN single point with band energies, 2 runs (6 atoms, 144 k-points): 11 s (bands at 6 k-points) and 19 s (bands at 70 k-points) on 4 vCPUs (AMD EPYC).", "Our DFT code, HSE06 single point with band energies (6 atoms, 72 k-points, bands at 1 k-point): 45 s on 16 vCPUs (AMD EPYC).", "Our DFT code, r²SCAN single point with band energies (6 atoms, 144 k-points, bands at 4 k-points): 11 s on 4 vCPUs (AMD EPYC).", "Our DFT code, r²SCAN DFPT Γ-point phonons, permittivity and Born charges with their ground state (6 atoms, 144 k-points, further k-points of its own for the field's response): 56 s on 16 vCPUs (AMD EPYC).", "pydefect, finite-size charge corrections, 46 runs: 2 to 3 s each on 4 vCPUs, summing to 1.8 min.", "Its runs, timed or not, include those on the perfect crystal, and any on an element, but not those behind its hull of competing phases."]}}